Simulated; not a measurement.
{"formula": "WMo2Te2Se4", "space_group": "P3m1", "property": "band gap", "method": {"name": "HSE06, without phonons or spin–orbit coupling, but for the values that name the coupling", "program": "dft", "known_error": "In our tests on 27 semiconductors to which it gave under 1 eV, HSE06 missed the measured gap by 0.2 eV on average."}, "notes": ["The change that spin–orbit coupling makes to the gap is from HSE06 made self-consistent with it.", "In our tests on 16 gaps under 4 eV, HSE06 with the coupling was 0.2 eV narrower than measured on average, and it can be 1 eV narrower in an ionic crystal."], "structure": {"cell": {"a": 3.375, "c": 20.889}, "sites": [["W", "1a", 0, 0, 0], ["Mo", "1a", 0, 0, 0.3604], ["Mo", "1b", "1/3", "2/3", 0.689], ["Te", "1b", "1/3", "2/3", 0.2714], ["Te", "1b", "1/3", "2/3", 0.4494], ["Se", "1a", 0, 0, 0.6107], ["Se", "1a", 0, 0, 0.7673], ["Se", "1b", "1/3", "2/3", 0.0785], ["Se", "1b", "1/3", "2/3", 0.9215]], "relaxed_in": "r²SCAN+rVV10", "starting_structure": "a calculated one from the Alexandria database"}, "values": {"band_gap_eV": 0.87, "gap_type": "indirect", "valence_top_at": "L", "conduction_bottom_at": "K", "least_direct_gap_eV": 0.97, "least_direct_gap_at": "H", "band_gap_with_spin_orbit_eV": 0.78, "gap_type_with_spin_orbit": "direct, or nearly so", "least_direct_gap_with_spin_orbit_eV": 0.78}, "ground_state": {"method": "r²SCAN+rVV10", "program": "dft", "energy_above_hull_meV_per_atom": 39, "band_gap_eV": 0.62, "band_gap_with_spin_orbit_eV": 0.57, "magnetic_order": "none"}, "run_times": {"this_property": ["HSE06 single point with band energies, 2 runs (9 atoms): 23 s (25 k-points, bands at 3 k-points) and 72 s (144 k-points, bands at 5 k-points) on 16 vCPUs (AMD EPYC).", "HSE06 single point (9 atoms, 144 k-points): 40 s on 16 vCPUs (AMD EPYC).", "HSE06+SOC single point with band energies (9 atoms, 25 k-points, bands at 3 k-points): 2.1 min on 16 vCPUs (AMD EPYC).", "Together these used 69 vCPU-minutes."]}}